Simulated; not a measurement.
{"formula": "Ta2NbRh", "space_group": "Ama2", "property": "orbital make-up of the electronic states", "method": {"name": "r²SCAN, with Löwdin's projections of the states", "program": "our DFT code", "known_error": "In our tests on 61 crystals, our DFT code and VASP agreed within 0.05 eV on a centre and 1 point on a share nine times in ten, but another choice of orbitals often changes a share by 10 to 60% of itself, and typically moves a centre by 0.1 eV, or by 0.3 for an early metal's d and 0.7 for a metal's p."}, "notes": ["Our DFT code projects the states on free atoms' orbitals, made orthogonal by Löwdin's method, and our own script averages over energy, so counts and shares are approximate.", "A shell's centre is the mean energy of the middle 80% of its filled states, over all its element's atoms, and its marks are the means around their 10% and 90% points. Its count includes its share of the bonds, so a formally empty shell has one too.", "Energies are from the Fermi level, and states are counted down to −12 eV, or −17 for Ta 5d and Nb 4d. A shell may have gaps between its marks, so its centre is a mean and needn't be a level. Weight in a distant band can pull a mark far out, and the centre too.", "Densities of states are of both spins, and are converged to about 5%, except beside narrow peaks and in dips. Those at the Fermi level are averaged over about 0.1 eV, so beside a steep edge they take in its tail.", "The rest of the states lies in shells that aren't named, such as most elements' outer s, or in no orbital, as between the atoms. Most metals' empty p shells aren't projected on, so their neighbours' counts and shares take in part of that weight.", "These states are calculated without spin–orbit coupling, which would split Ta 5d."], "structure": {"cell": {"a": 5.159, "b": 7.26, "c": 7.259}, "sites": [["Ta", "4a", 0, 0, 0], ["Ta", "4b", 0.25, 0.125, 0.3741], ["Nb", "4b", 0.25, 0.3747, 0.1245], ["Rh", "4b", 0.25, 0.2518, 0.7495]], "relaxed_in": "r²SCAN", "starting_structure": "a calculated one from the Open Quantum Materials Database"}, "values": {"filled_shells": {"Ta 5d": {"electrons_per_atom": 3.9, "centre_eV": -2.4, "lower_mark_eV": -4.6, "upper_mark_eV": -0.7}, "Nb 4d": {"electrons_per_atom": 4.3, "centre_eV": -2.38, "lower_mark_eV": -4.7, "upper_mark_eV": -0.7}, "Rh 4d": {"electrons_per_atom": 8.1, "centre_eV": -3.36, "lower_mark_eV": -4.7, "upper_mark_eV": -1.5}}, "states_at_the_fermi_level_per_eV_per_atom": 0.42, "mean_states_per_eV_per_atom_in_ranges_from_the_fermi_level": {"−1.5 to 0 eV": 0.86, "−0.3 to 0 eV": 0.46, "0 to 0.3 eV": 0.62, "0 to 1.5 eV": 0.92}, "shares_at_the_fermi_level_percent": {"Ta 5d": 44, "Nb 4d": 28, "Rh 4d": 19, "the rest": 10}, "states_at_the_fermi_level_per_eV_per_atom_of_its_element": {"Ta 5d": 0.37, "Nb 4d": 0.47, "Rh 4d": 0.32}}, "ground_state": {"method": "r²SCAN", "program": "our DFT code", "energy_above_hull_meV_per_atom": 0, "magnetic_order": "none"}, "notes_on_the_results": {"notes": ["Within 1.5 eV of the Fermi level the density of states, per eV and atom and averaged over about 0.1 eV, is highest (1.55) at +0.45 eV. It stays above half of that from +0.23 to +1.23 eV. Within 1.5 eV of the Fermi level it is lowest (0.42) at −0.05 eV."]}, "run_times": {"this_property": ["Our DFT code, r²SCAN single point with density of states (8 atoms, 7×7×7 k-mesh, 13×13×13 k-mesh for the density of states): 42 s on 16 vCPUs (AMD EPYC)."]}}